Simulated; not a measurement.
{"guest": "Ni", "face": "Cu(111)", "about": "Ni in place of Cu, from the face inwards. That bears on whether it gathers at the face of a growing film of Cu, or is buried in it.", "method": "Plane-wave PAW DFT in VASP 6.6.1, with its usual datasets at 450 eV. rev-vdW-DF2 made the structures, from the proposals of the learned potential PET-MAD. RPBE, BEEF-vdW and r²SCAN+rVV10 are single points on those, with all lengths scaled to each one's own lattice. The face is an ideal one, in a small cell with no other defect, and energies are electronic unless they say otherwise. The slab is Cu54, 10.4 Å thick with its lowest 18 atoms held, in a cell of 0.51 nm² by 23.9 Å. Its k-mesh is 3×3 for structures and 7×7 for energies, which are extrapolated from a Gaussian smearing of 0.2 eV, and have a dipole correction. The slab's runs have no spin, and each state was tested for a magnet from one start in rev-vdW-DF2. Against rev-vdW-DF2's, lengths are +2.0% in RPBE, +1.6% in BEEF-vdW, -1.0% in r²SCAN+rVV10. The guest is counted from ferromagnetic solid Ni, and the atom that it replaces from solid Cu.", "search": "One Cu atom was replaced in each of 3 of its planes. At each site, PET-MAD relaxed 32 starts up to 1.5 Å off the site, and DFT the lowest one or two that stayed within 2.4 Å of it and left the other atoms on theirs. Any structure in which whole planes of the film had slid was set aside, even if lower, since these values are for the unfaulted film. The guest may be lower between the atoms, on top of the face, or where a neighbour has filled the site, none of which is sought here, and nor is any barrier.", "known_errors": ["Our check against measurements, mostly quoted ones, had only lone atoms in pure metals, with no halogen and only two on a lattice site. It added the interstitials' zero-point energies. For the deepest H's energy against the enthalpy of solution in the bulk, in 14 cases (H), rev-vdW-DF2 was off by a mean 0.11 eV (24% of their mean size), and by 21% in the changes between them, which met our mark. The first figure is 42% in RPBE, 52% in BEEF-vdW and 23% in r²SCAN+rVV10. For the face's state against the deepest, beside the enthalpy of segregation, in 15 cases (C, S, Si and H), rev-vdW-DF2 was off by a mean 0.29 eV (23% of their mean size), and by 56% in the changes between them, which missed our mark. The first figure is 25% in RPBE, 25% in BEEF-vdW and 30% in r²SCAN+rVV10. Those on a lattice site were off by 0.70 eV (50%) and 0.75 eV (79%), against measurements that we had marked beforehand as weak.", "In random samples, the differences between a case's states and tops moved by a mean 0.01 eV (1% of their mean size) and at most 0.10 eV, in 174 cases, with two more k-points each way in rev-vdW-DF2. Lone atoms' formation energies then moved by a mean 0.01 eV (1% of their mean size) and at most 0.14 eV, in 171 cases. The Bader charges' grid wasn't tested.", "Our DFT code, a second code with its own datasets, differed on the energies between states and tops by a mean 0.02 eV (1% of their mean size) and at most 0.14 eV, in 122 cases, and in r²SCAN+rVV10 by a mean 0.02 eV (1% of their mean size) and at most 0.15 eV, in 122 cases. It didn't repeat the formation energies.", "On lattice sites, a larger slab moved those differences in rev-vdW-DF2 by a mean 0.11 eV (13% of their mean size) and at most 0.53 eV, in 18 cases, and the formation energies by a mean 0.09 eV (5% of their mean size) and at most 0.59 eV, in 20 cases.", "Between the atoms, a larger slab moved those differences in rev-vdW-DF2 by a mean 0.08 eV (4% of their mean size) and at most 0.37 eV, in 9 cases, and the formation energies by a mean 0.05 eV (4% of their mean size) and at most 0.20 eV, in 9 cases.", "With three times the starts, on the same potential, 1 of 119 states and 1 of 15 tops were new or over 0.05 eV lower."], "sites": [{"site_under_the_outermost_atoms_Å": 0.0, "the_guest_lies": "in the site", "formation_energy_eV": {"rev-vdW-DF2": 0.19, "RPBE": 0.18, "BEEF-vdW": 0.19, "r²SCAN+rVV10": 0.24, "range": "0.06 eV, 30% of their mean size", "signs": "agree"}, "energy_over_that_at_4.1_Å_eV": {"rev-vdW-DF2": 0.26, "RPBE": 0.23, "BEEF-vdW": 0.25, "r²SCAN+rVV10": 0.25, "range": "0.03 eV, 12% of their mean size", "signs": "agree"}, "in_rev-vdW-DF2": {"move_off_the_site_Å": 0.07, "height_over_the_clean_face's_outermost_atoms_Å": -0.07, "nearest_neighbours_Å": {"Cu": [2.47, 2.47, 2.47, 2.54, 2.54, 2.54, 2.54, 2.54, 2.54]}, "bader_charge_e": -0.09, "largest_move_of_a_film_atom_Å": 0.02, "it_and_its_neighbours_Å": "Ni 0.00 0.00 -0.07; Cu 1.27 0.73 -2.06; Cu 0.00 -1.47 -2.06; Cu -1.27 0.73 -2.06; Cu 1.27 -2.20 0.01; Cu -1.27 2.19 0.01; Cu 1.27 2.19 0.01; Cu 2.53 0.00 0.01; Cu -1.27 -2.19 0.01; Cu -2.53 0.00 0.01"}}, {"site_under_the_outermost_atoms_Å": 2.1, "the_guest_lies": "in the site", "formation_energy_eV": {"rev-vdW-DF2": -0.01, "RPBE": 0.0, "BEEF-vdW": -0.01, "r²SCAN+rVV10": 0.05, "range": "0.06 eV, of values near zero", "signs": "too near zero to tell"}, "energy_over_that_at_4.1_Å_eV": {"rev-vdW-DF2": 0.06, "RPBE": 0.05, "BEEF-vdW": 0.05, "r²SCAN+rVV10": 0.06, "range": "0.01 eV, of values near zero", "signs": "agree"}, "in_rev-vdW-DF2": {"move_off_the_site_Å": 0.0, "height_over_the_clean_face's_outermost_atoms_Å": -2.06, "nearest_neighbours_Å": {"Cu": [2.51, 2.51, 2.51, 2.54, 2.54, 2.54, 2.54, 2.54, 2.54, 2.54, 2.54, 2.54]}, "bader_charge_e": -0.07, "largest_move_of_a_film_atom_Å": 0.03, "it_and_its_neighbours_Å": "Ni 0.00 0.00 -2.06; Cu 0.00 1.47 -0.02; Cu 1.27 -0.73 -0.02; Cu -1.27 -0.73 -0.02; Cu 0.00 -1.46 -4.13; Cu 1.27 0.73 -4.13; Cu -1.27 0.73 -4.13; Cu -2.54 0.00 -2.06; Cu 2.54 0.00 -2.06; Cu -1.27 2.20 -2.06; Cu 1.27 2.20 -2.06; Cu 1.27 -2.20 -2.06; Cu -1.27 -2.20 -2.06"}}, {"site_under_the_outermost_atoms_Å": 4.1, "the_guest_lies": "in the site", "formation_energy_eV": {"rev-vdW-DF2": -0.07, "RPBE": -0.04, "BEEF-vdW": -0.06, "r²SCAN+rVV10": -0.01, "range": "0.06 eV, of values near zero", "signs": "too near zero to tell"}, "in_rev-vdW-DF2": {"move_off_the_site_Å": 0.0, "height_over_the_clean_face's_outermost_atoms_Å": -4.15, "nearest_neighbours_Å": {"Cu": [2.54, 2.54, 2.54, 2.54, 2.54, 2.54, 2.54, 2.54, 2.54, 2.54, 2.54, 2.54]}, "bader_charge_e": -0.08, "largest_move_of_a_film_atom_Å": 0.02, "it_and_its_neighbours_Å": "Ni 0.00 0.00 -4.15; Cu 0.00 1.46 -2.08; Cu 1.27 -0.73 -2.08; Cu -1.27 -0.73 -2.08; Cu 0.00 -1.46 -6.22; Cu 1.27 0.73 -6.22; Cu -1.27 0.73 -6.22; Cu 1.27 2.20 -4.15; Cu 2.54 0.00 -4.15; Cu -1.27 2.20 -4.15; Cu -2.54 0.00 -4.15; Cu 1.27 -2.20 -4.15; Cu -1.27 -2.20 -4.15"}}], "run_times": ["rev-vdW-DF2 single points on a crystal at several volumes in VASP, 2 runs (1 atoms): 356 to 406 s each on 16 vCPUs (AMD EPYC).", "RPBE single points on a crystal at several volumes in VASP, 2 runs (1 atoms): 24 to 41 s each on 16 vCPUs (AMD EPYC).", "BEEF-vdW single points on a crystal at several volumes in VASP, 2 runs (1 atoms): 333 to 380 s each on 16 vCPUs (AMD EPYC).", "r²SCAN+rVV10 single points on a crystal at several volumes in VASP, 2 runs (1 atoms): 81 to 106 s each on 16 vCPUs (AMD EPYC).", "a search with the learned potential PET-MAD, 4 runs (54 atoms): 42 to 65 s each on 16 vCPUs (AMD EPYC, Intel Xeon).", "rev-vdW-DF2 relaxation of a slab in VASP, with the learned potential PET-MAD choosing the steps, 5 runs (54 atoms): 520 to 853 s each on 16 vCPUs (AMD EPYC, Intel Xeon).", "rev-vdW-DF2 single point on a slab in VASP, with Bader's charges by critic2, 4 runs (54 atoms): 702 to 1,368 s each on 16 vCPUs (AMD EPYC).", "RPBE, BEEF-vdW and r²SCAN+rVV10 single points on a slab in VASP, 4 runs (54 atoms): 6,065 to 7,150 s each on 16 vCPUs (AMD EPYC).", "rev-vdW-DF2 test for spin in VASP, 4 runs (54 atoms): 940 to 5,329 s each on 16 vCPUs (AMD EPYC, Intel Xeon)."]}